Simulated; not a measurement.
{"formula": "C3H8N2O6Zn", "space_group": "P2_12_12_1", "property": "refractive index and optical absorption", "method": {"name": "r²SCAN+rVV10 by independent particles, moved to HSE06's gap, without excitons, local fields, phonons or spin–orbit coupling", "program": "dft", "known_error": "In our tests on 54 crystals with direct gaps over 1.2 eV, it missed the refractive index measured below the gap by 3% on average, while Abbe numbers were about a quarter too high, and absorption near the edge was often only half the measured."}, "notes": ["The onsets share the error of HSE06's gap. In our tests on 19 crystals other than halides to which it gave over 6 eV, HSE06 missed the measured gap, mostly an edge of absorption, by 0.65 eV on average, and was usually too narrow.", "Coordinates of k are in the reciprocal axes of the conventional cell.", "The remaining notes are on the crystal's structure and ground state.", "The gap in r²SCAN+rVV10 is typically 20 to 30% too narrow, by our tests."], "structure": {"cell": {"a": 7.208, "b": 7.928, "c": 13.786}, "sites": [["N", "4a", 0.1865, 0.213, 0.0396], ["N", "4a", 0.2323, 0.6845, 0.4639], ["H", "4a", 0.0031, 0.3273, 0.4908], ["H", "4a", 0.0086, 0.9885, 0.7179], ["H", "4a", 0.0238, 0.9233, 0.3062], ["H", "4a", 0.0877, 0.6894, 0.4612], ["H", "4a", 0.2324, 0.2651, 0.1028], ["H", "4a", 0.212, 0.2795, 0.8976], ["H", "4a", 0.2447, 0.0956, 0.0365], ["H", "4a", 0.225, 0.4377, 0.9796], ["Zn", "4a", 0.2394, 0.2828, 0.6642], ["C", "4a", 0.0001, 0.9807, 0.2341], ["C", "4a", 0.0097, 0.0581, 0.7869], ["C", "4a", 0.0102, 0.6916, 0.9942], ["O", "4a", 0.0733, 0.4959, 0.6415], ["O", "4a", 0.0824, 0.1282, 0.5736], ["O", "4a", 0.0854, 0.9217, 0.1627], ["O", "4a", 0.0945, 0.1973, 0.7889], ["O", "4a", 0.1109, 0.6022, 0.2719], ["O", "4a", 0.1194, 0.6071, 0.0468]], "relaxed_in": "r²SCAN+rVV10", "starting_structure": "a measured one from the Crystallography Open Database"}, "values": {"refractive_index_at_long_wavelengths": 1.53, "electronic_permittivity": 2.35, "refractive_index_at_589_nm": 1.55, "refractive_index_at_589_nm_by_polarisation": {"along a": 1.53, "along b": 1.55, "along c": 1.56}, "birefringence_at_long_wavelengths": 0.032, "birefringence_at_589_nm": 0.033, "abbe_number": 61, "onset_of_direct_absorption_at_1_per_μm_eV": 6.63, "onset_above_band_gap_eV": 0.31, "onset_of_direct_absorption_at_10_per_μm_eV": 7.65, "direct_absorption_at_589_nm_per_μm": 0, "efficiency_of_an_ideal_solar_cell_0.5_μm_thick_by_direct_absorption_percent": 0.0}, "ground_state": {"method": "r²SCAN+rVV10", "program": "dft", "energy_above_hull_meV_per_atom": 173, "magnetic_order": "none"}, "notes_on_the_results": {"notes": ["Every transition is moved up by 1.56 eV, which makes the least direct gap 6.36 eV, as in HSE06. The band gap in HSE06 is 6.32 eV, and without phonons nothing is absorbed between the two.", "The transition across r²SCAN+rVV10's least direct gap, at a point near k = (0.35, 0, 0), is forbidden or nearly so: its Kane energy 2|p|²/m is under 0.01 eV. The first transition at that point whose mean Kane energy is 1 eV or more lies 1.44 eV higher.", "Some polarisation reaches 1 per μm at 6.59 eV, and at 6.70 eV all of them do, a spread of 0.11 eV. By axis, it is first reached at 6.70 eV along a, 6.67 eV along b and 6.59 eV along c.", "Up to 13 eV, the mean ε₂, smoothed by 0.1 eV, has peaks of 3.3 at 8.3 eV, 1.4 at 10.6 eV and 1.9 at 11.4 eV."]}, "run_times": {"this_property": ["HSE06 single point with band energies (80 atoms, 8 k-points, bands at 7 k-points): 56 s on 32 vCPUs (AMD EPYC).", "r²SCAN+rVV10 single point with independent-particle optics (80 atoms, 24 k-points, 12-point k-mesh for the optics, 348 bands, k·p interpolation between the k-points): 67 s on 16 vCPUs (AMD EPYC).", "r²SCAN+rVV10 single point with independent-particle optics (80 atoms, 24 k-points, 1 k-point for the optics, 129 empty bands): 71 s on 16 vCPUs (AMD EPYC).", "Together these used 67 vCPU-minutes."]}}